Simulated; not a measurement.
{"formula": "Bi3ScO6", "space_group": "R-3", "property": "point defect", "of": {"defect": "Bi on Sc's site", "site": ["Sc", "3a", 0, 0, 0]}, "method": {"name": "r²SCAN supercell at one k-point, searched from several starting structures in PBEsol, relaxed in VASP, given its energies by single points in our DFT code, corrected for its size, and set against HSE06's band edges", "program": "VASP 6.6.1 for the supercells' structures, with our DFT code for their energies, our DFT code for the band edges and the permittivity, and pydefect 0.10.1 for the correction", "known_error": "This sort of defect wasn't checked systematically, but donors' levels deeper than 0.1 eV were 0.4 eV from measured ones on average, and anion vacancies' 0.6 eV; formation energies were 0.5 eV off for Schottky and Frenkel pairs, nearly all in halides, and a like calculation of neutral oxygen vacancies was 0.8 eV off. All those tests but the oxygen vacancies' had VASP's energies for the supercells, and not our DFT code's. The cells weren't relaxed again in our DFT code, which would usually change the energies only slightly. A capture's relaxation and emission peak are more sensitive to that."}, "notes": ["Charges from +2 to 0 were calculated, in a supercell of 60 atoms whose images lie 10.2 Å apart. There, at one mean-value k-point, away from Γ, VASP relaxed twelve defect structures with PBEsol, and then, with r²SCAN, the best at each charge that the defect held. A relaxation stops, often at its first step in the second functional, once it is predicted to gain under 4 meV more in the first or 8 meV in the second, and that gain is counted. One that runs out of steps may have up to 50 meV left. The size correction (after Kumagai and Oba) uses a static permittivity of 19 to 36 by axis. Of two sites it is on the one that is lowest at a charge of +2, by 0.06 eV in PBEsol. Its other charges were started only there, and on another site its levels may differ.", "Only the nearest neighbours are listed, so longer bonds may be left out. In such a compound of Bi, HSE06's gap may be too wide as well as too narrow, and the levels' depths err with it. The edges' error also passes into the formation energies of charged states, and of those with a shallow or localised carrier.", "The remaining notes are on the crystal's structure and ground state.", "With spin–orbit coupling a gap in r²SCAN is usually too narrow, so it needn't be nearer the real one than the gap without."], "caution": "Some of these results are doubtful; see the notes after them.", "structure": {"cell": {"a": 10.219, "c": 10.647}, "sites": [["Bi", "18f", 0.0488, 0.2577, 0.2023], ["Sc", "3a", 0, 0, 0], ["Sc", "3b", 0, 0, 0.5], ["O", "18f", 0.0213, 0.1723, 0.8767], ["O", "18f", 0.0533, 0.1965, 0.3928]], "relaxed_in": "r²SCAN", "starting_structure": "a calculated one from the Alexandria database"}, "values": {"host_band_gap_eV": 3.46, "stable_charges": [2, 0], "further_charges_may_be_stable": true, "transition_levels": [{"charges": "+2/0", "above_valence_band_eV": 1.3, "below_conduction_band_eV": 2.16}], "formation_energy_with_fermi_level_at_valence_band_top_eV": {"+2": -1.7, "+1": -0.21, "0": 0.9}, "formation_energy_with_fermi_level_in_mid_gap_eV": 0.9, "growth_for_these_energies": {"favours_the_defect": "most", "chemical_potentials_from_elements_at_0_K_eV": {"Bi": 0.0, "Sc": -6.43}, "in_equilibrium_with": ["the phases into which the crystal would decompose, in its place", "solid Bi₂O₃ from the Materials Project", "solid Sc₂O₃ from the Materials Project"]}, "capture_of_a_carrier": {"charge_before": 2, "captures": "electron", "zero_phonon_line_eV": 1.97, "relaxation_energy_eV": 1.07, "mean_phonon_energy_meV": 60, "huang_rhys_factor": 17.8, "classical_barrier_to_nonradiative_capture_eV": 0.19, "emission_peak_if_radiative_eV": 0.91, "emission_width_at_300_K_eV": 0.66}}, "ground_state": {"method": "r²SCAN", "program": "our DFT code", "energy_above_hull_meV_per_atom": 59, "magnetic_order": "none"}, "notes_on_the_results": {"notes": ["Aligned by the mean electrostatic potential, HSE06's valence-band top lies 0.45 eV below r²SCAN's, and its conduction-band bottom 0.22 eV above r²SCAN's, whose gap is 2.79 eV with the supercell's settings. These values leave out spin–orbit coupling, which narrows the ground state's gap by 0.24 eV. Unless it is said below, a deep level stays put while those edges move, so its depth changes by that edge's shift.", "The formation energies and levels are from single points in our DFT code with r²SCAN, at the same k-point, on the structures that VASP relaxed: the perfect cell's and the defect's at charges of +2, +1 and 0. The elements' energies are our DFT code's too, as the chemical potentials are. The structures, the spins, the orbitals that decide which states count and the relaxation that follows a capture are VASP's. So are r²SCAN's own gap and band edges above, and the energy by which the perfect crystal traps a carrier, which therefore compares only roughly with the energies here.", "The level (+2/0) takes more than one electron at once (negative U), and there the charge +1 lies 0.19 eV higher.", "At a charge of +2, it has 6 O at 2.12 Å, where Sc had 6 O at 2.12 Å. At a charge of 0, it has 6 O at 2.34 Å, where Sc had 6 O at 2.12 Å.", "These energies put the crystal 59 meV per atom above its competing phases of other formulas, so it is taken as level with them, which narrows the chemical potentials' range or fixes them.", "At a charge of +2 the defect can capture an electron from the conduction-band bottom, which frees 1.97 eV. The atoms then move, by 3.0 amu^½ Å in mass-weighted distance, and give 1.07 eV to phonons, so the emission peaks at 0.91 eV. Of that relaxation, 0.29 eV is the correction for the cell's size, mostly for the ions' polarisation beyond it. The motion and its forces are only those within the cell. By the forces that set off that motion, the phonons' mean energy is 60 meV, and so the Huang–Rhys factor is 18. That makes the band 0.60 eV wide at half its height in the cold, and 0.66 eV at 300 K. The two states' parabolas cross 0.19 eV up, which is the classical barrier to capture without light. Any error in HSE06's gap passes into these energies. This capture is at the level (+2/+1), 1.49 eV above the valence-band top and 1.97 eV below the conduction-band bottom. That isn't among the levels above, since the state at a charge of +1 misses being stable by 0.19 eV where it comes nearest. In that state, with one unpaired electron and 84% of the atoms' spin on six O and one Bi, it has 6 O at 2.25 Å, where Sc had 6 O at 2.12 Å. Stiff modes rule the phonons' mean energy, so the Huang–Rhys factor is a lower bound. The electron is taken from its band's edge, though by this method it first traps itself in this crystal, by perhaps 0.30 eV, which would lower the zero-phonon line by as much. In our tests in GaN, this method's emission peaks were 0.15 to 0.9 eV too low.", "No run was made at a negative charge, since the search stops where PBEsol shows no level of the defect's own for more electrons, so such a state isn't ruled out.", "O₂ is taken as no richer than at 1000 K and 1 bar, and all else is at 0 K. With the Fermi level less than 0.85 eV above the valence-band top its energy is below zero, so it would form until it had pushed the Fermi level back. No growth is in equilibrium with so unstable a crystal. Its own atoms' chemical potentials are on average 0.06 eV higher than those that are used, and one element's may be many times that, which would shift the formation energies, but not the levels.", "The remaining notes are on the crystal's structure and ground state.", "Without spin–orbit coupling, a wide gap in r²SCAN of an oxide of Bi is typically within about 10% of the measured edge of absorption."]}, "run_times": {"this_property": ["Our DFT code, r²SCAN single point (20 atoms, 54 k-points): 15 s on 4 vCPUs (Intel Xeon 6975P-C).", "Our DFT code, HSE06 single point with band energies (20 atoms, 54 k-points, bands at 1 k-point): 1.8 min on 16 vCPUs (AMD EPYC).", "Our DFT code, r²SCAN single point with band energies (20 atoms, 81 k-points, bands at 4 k-points): 17 s on 4 vCPUs (AMD EPYC).", "Our DFT code, r²SCAN DFPT Γ-point phonons, permittivity and Born charges with their ground state (20 atoms, 54 k-points, further k-points of its own for the field's response): 67 s on 16 vCPUs (AMD EPYC).", "pydefect, finite-size charge corrections, 11 runs: 2 to 3 s each on 4 vCPUs (AMD EPYC), summing to 31 s.", "Our DFT code, r²SCAN single point, 4 runs (60 atoms, 1 k-point): from 23 s to 45 s (spin-polarised, charged cell) on 4 vCPUs (Intel Xeon), summing to 2.0 min.", "Its runs, timed or not, include those on the perfect crystal, and any on an element, but not those behind its hull of competing phases."]}}